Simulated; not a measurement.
{"formula": "YMn6AlGe5", "space_group": "P-6m2", "property": "magnetic ground state among collinear orders", "method": {"name": "r²SCAN", "program": "dft", "known_error": "On metals of V to Ni other than oxides and halides in our tests, it told rightly whether a magnet has a net moment or is an antiferromagnet in 82 of 96, made strong magnets' net moments 14% too large on average, and gave moments to 13 of 22 that have no magnetic order. Its competing phases and elements may have used any of our builds. Put on one zero, their energies agreed within 0.13 meV per atom in nine of ten, but about one magnetic run in fifty ended in another state."}, "notes": ["The moments are spins alone, and a site's is that within a sphere whose radius is about 0.4 of its atom's shortest bond.", "A label such as Ge3 counts that element's sites, in the structure's order.", "Plain r²SCAN's moments in the antiferromagnetic metals that we tested were about right where the measured ones are large, but 1 to 2 μB too high where those are about 2 μB or less. Plain r²SCAN also gives moments, small or large, to many metals that have no magnetic order.", "r²SCAN's large moments on Mn made several metals' volumes over 5% too large in our tests."], "caution": "Some of these results are doubtful; see the notes after them.", "values": {"magnetic_order": "antiferromagnetic", "kind_of_order_is_decided_in_this_method": true, "net_moment_μB_per_formula_unit": 0.0, "site_moments_μB": {"Mn": [3.19, -3.19, 2.86, -2.86], "Al": [0.12, -0.12], "Ge3": [0.09, -0.09], "Ge4": [0.05, -0.05]}, "list_of_orders": [{"order": "the ground state's order (spins opposed in 2/3 of the Mn–Mn pairs at 2.61 Å, none at 2.64 Å, all at 4.12 Å and none at 4.16 Å)", "energy_meV_per_magnetic_atom": -47}, {"order": "spins opposed in 2/3 of the Mn–Mn pairs at 2.61 Å, none at 2.64 Å, none at 4.12 Å and none at 4.16 Å", "energy_meV_per_magnetic_atom": -41}, {"order": "spins opposed in none of the Mn–Mn pairs at 2.61 Å, none at 2.64 Å, all at 4.12 Å and none at 4.16 Å", "energy_meV_per_magnetic_atom": -18.0}, {"order": "spins opposed in 2/3 of the Mn–Mn pairs at 2.61 Å, none at 2.64 Å, all at 4.12 Å and all at 4.16 Å", "energy_meV_per_magnetic_atom": -11.0}, {"order": "parallel spins", "energy_meV_per_magnetic_atom": 0}]}, "structure": {"cell": {"a": 5.245, "c": 8.285}, "sites": [["Y", "1a", 0, 0, 0], ["Mn", "6n", 0.5008, 0.4992, 0.2489], ["Al", "1d", "1/3", "2/3", 0.5], ["Ge", "1c", "1/3", "2/3", 0], ["Ge", "1e", "2/3", "1/3", 0], ["Ge", "1f", "2/3", "1/3", 0.5], ["Ge", "2g", 0, 0, 0.3472]], "relaxed_in": "r²SCAN", "starting_structure": "a calculated one, made by putting other elements into a structure from the Materials Project or the Crystallography Open Database and relaxing it with the learned potential PET-OMat"}, "ground_state": {"method": "r²SCAN", "program": "dft", "energy_above_hull_meV_per_atom": 49}, "notes_on_the_results": {"notes": ["By their coarse meshes of k-points, the list's energies can be several meV off.", "Spins are opposed in 2/3 of the Mn–Mn pairs at 2.61 Å and in none at 2.64 Å.", "This is the lowest state found from 31 collinear starts. The list's distances and energies, per Mn, are from rougher runs with fewer k-points, on one structure close to the final one. With the two compared states relaxed and with the full k-points, this state lies 35 meV per Mn below parallel spins. The list leaves out further states, from +9.4 up.", "By our own fit to the orders' energies, the couplings compete. So a non-collinear order, which this search leaves out, may be lower.", "In its magnetic order, a distortion strains the crystal by up to 0.3% and shifts atoms by up to 0.09 Å, which is averaged out in the structure that is given."]}}